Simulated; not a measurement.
{"material": "amorphous Al₀.₈Zn₀.₂O₁.₄ on 4H-SiC", "family": "amorphous insulators on GaN and silicon carbide", "design": {"channel": "4H-SiC", "host": "Al", "guest": "Zn", "share": 0.2, "nitrogen": 0}, "what": "one periodic stack of amorphous Al₀.₈Zn₀.₂O₁.₄ and 4H-SiC(0001), with two interfaces", "formula": "Al40Zn10C120H24O82Si120", "method": "Quenched from the melt with the learned potential PET-MAD, and partly relaxed in r²SCAN with the channel's inner planes held. The barriers use this stack's line-up, HSE06 edges for the channel, and dielectric-dependent PBE0 edges for the vibrating glass. The channel is two mirrored halves, whose backs are capped with hydrogen and face each other across a gap.", "check_against_measurements": {"summary": "Barriers for holes were compared with 18 photoemission values from three groups, mostly of simple oxides on GaN. A change of insulator within one group's values was 0.63 eV off, against 1.03 eV for predicting no change, but among the metal oxides alone it was hardly better than predicting no change. Barriers for electrons failed the same check (1.6 eV off, no better than no change), and oxynitrides, the interface's own dipole and the other properties are unchecked.", "properties": {"barrier for holes": {"bar": "missed, with an error in a change of 0.63 eV, where 0.5 was allowed and predicting no change gives 1.03", "least_change_taken_as_resolved": "0.65 eV"}}, "failed": {"barrier for electrons": "an error in a change of 1.63 eV, against a bar of 0.50 and 1.60 for predicting no change"}}, "known_limit": "Against 12 measured cases on GaN and SiC, ten of this method's conduction edges were within about 0.8 eV, as often high as low. MgO's was about 3 eV too low, and that of an oxide of Al and Ti 1.5 eV too high. So a change in the barrier for electrons between insulators was no better than predicting none.", "caveats": ["By our own rule, a cell is partly crystallised if its cations' strongest Bragg peak is over half a perfect crystal's. Glassy ones have 0.15 to 0.4 of it, and some lie between.", "The hybrid's gaps of these glasses can miss those of real films by about 2 eV either way. Silica's is 9.9 eV against a measured 8.9 (Afanas'ev and Stesmans, 2000), and MgO's barriers on GaN are 2.3 eV for holes and 0.1 for electrons, against a measured 1.2 and 2.8 (Supardan and colleagues, 2019)."], "against_photoemission": "This very pair wasn't compared. In the check's Al₂O₃ on 4H-SiC, the insulator's conduction edge over the channel's valence edge is 0.82 eV below one group's measured value, and the barrier for holes is 0.71 eV above one group's measured value. This design may miss by another amount.", "quench_ps": 13.8, "partly_crystallised": false, "strongest_bragg_peak_of_the_cations": 0.448, "barriers_ev": {"electrons": 0.575, "holes": 2.74}, "r2scan_gap_at_one_k_point_ev": 2.394, "largest_force_left_ev_angstrom": 0.081, "structure_from_learned_potential": {"lattice_angstrom": [[9.228, 5.328, 0.0], [-9.228, 5.328, 0.0], [0.0, 0.0, 46.024]], "sites_fractional": [["Si", 0.9999, 0.5063, 0.5947], ["Si", 0.1635, 0.8362, 0.5942], ["Si", 0.0042, 0.0097, 0.5935], ["Si", 0.1651, 0.3402, 0.5953], ["Si", 0.3295, 0.6689, 0.5942], ["Si", 0.3347, 0.1725, 0.5987], ["Si", 0.5015, 0.5115, 0.5974], ["Si", 0.6756, 0.8406, 0.5937], ["Si", 0.5045, 0.0026, 0.5952], ["Si", 0.6691, 0.3381, 0.5973], ["Si", 0.8347, 0.6734, 0.5931], ["Si", 0.8347, 0.1705, 0.595], ["C", 0.1661, 0.671, 0.5807], ["C", 0.3356, 0.0051, 0.5833], ["C", 0.172, 0.175, 0.5824], ["C", 0.334, 0.504, 0.582], ["C", 0.5024, 0.8347, 0.5821], ["C", 0.5009, 0.3403, 0.5847], ["C", 0.6668, 0.6704, 0.5812], ["C", 0.8371, 0.0072, 0.5801], ["C", 0.6681, 0.1712, 0.5822], ["C", 0.8333, 0.5041, 0.5817], ["C", 0.0011, 0.8405, 0.5803], ["C", 0.9987, 0.3385, 0.5815], ["Si", 0.1664, 0.6671, 0.5402], ["Si", 0.3339, 0.0015, 0.5413], ["Si", 0.1683, 0.1684, 0.541], ["Si", 0.3337, 0.5002, 0.5408], ["Si", 0.5003, 0.8334, 0.5407], ["Si", 0.4997, 0.3345, 0.542], ["Si", 0.666, 0.6667, 0.5404], ["Si", 0.8339, 0.0013, 0.5399], ["Si", 0.667, 0.1677, 0.541], ["Si", 0.8331, 0.5001, 0.5407], ["Si", 0.0002, 0.8346, 0.54], ["Si", 0.9995, 0.334, 0.5406], ["C", 0.1667, 0.5, 0.5272], ["C", 0.3333, 0.8333, 0.5272], ["C", 0.1667, 1.0, 0.5272], ["C", 0.3333, 0.3333, 0.5272], ["C", 0.5, 0.6667, 0.5272], ["C", 0.5, 0.1667, 0.5272], ["C", 0.6667, 0.5, 0.5272], ["C", 0.8333, 0.8333, 0.5272], ["C", 0.6667, 1.0, 0.5272], ["C", 0.8333, 0.3333, 0.5272], ["C", 0.0, 0.6667, 0.5272], ["C", 0.0, 0.1667, 0.5272], ["Si", 0.1667, 0.5, 0.486], ["Si", 0.3333, 0.8333, 0.486], ["Si", 0.1667, 1.0, 0.486], ["Si", 0.3333, 0.3333, 0.486], ["Si", 0.5, 0.6667, 0.486], ["Si", 0.5, 0.1667, 0.486], ["Si", 0.6667, 0.5, 0.486], ["Si", 0.8333, 0.8333, 0.486], ["Si", 0.6667, 1.0, 0.486], ["Si", 0.8333, 0.3333, 0.486], ["Si", 0.0, 0.6667, 0.486], ["Si", 0.0, 0.1667, 0.486], ["C", 0.1667, 0.6667, 0.4723], ["C", 0.3333, 0.0, 0.4723], ["C", 0.1667, 0.1667, 0.4723], ["C", 0.3333, 0.5, 0.4723], ["C", 0.5, 0.8333, 0.4723], ["C", 0.5, 0.3333, 0.4723], ["C", 0.6667, 0.6667, 0.4723], ["C", 0.8333, 0.0, 0.4723], ["C", 0.6667, 0.1667, 0.4723], ["C", 0.8333, 0.5, 0.4723], ["C", 0.0, 0.8333, 0.4723], ["C", 0.0, 0.3333, 0.4723], ["Si", 0.1667, 0.6667, 0.4313], ["Si", 0.3333, 0.0, 0.4313], ["Si", 0.1667, 0.1667, 0.4313], ["Si", 0.3333, 0.5, 0.4313], ["Si", 0.5, 0.8333, 0.4313], ["Si", 0.5, 0.3333, 0.4313], ["Si", 0.6667, 0.6667, 0.4313], ["Si", 0.8333, 0.0, 0.4313], ["Si", 0.6667, 0.1667, 0.4313], ["Si", 0.8333, 0.5, 0.4313], ["Si", 0.0, 0.8333, 0.4313], ["Si", 0.0, 0.3333, 0.4313], ["C", 1.0, 0.5, 0.4178], ["C", 0.1667, 0.8333, 0.4178], ["C", 0.0, 0.0, 0.4178], ["C", 0.1667, 0.3333, 0.4178], ["C", 0.3333, 0.6667, 0.4178], ["C", 0.3333, 0.1667, 0.4178], ["C", 0.5, 0.5, 0.4178], ["C", 0.6667, 0.8333, 0.4178], ["C", 0.5, 1.0, 0.4178], ["C", 0.6667, 0.3333, 0.4178], ["C", 0.8333, 0.6667, 0.4178], ["C", 0.8333, 0.1667, 0.4178], ["Si", 1.0, 0.5, 0.3766], ["Si", 0.1667, 0.8333, 0.3766], ["Si", 0.0, 0.0, 0.3766], ["Si", 0.1667, 0.3333, 0.3766], ["Si", 0.3333, 0.6667, 0.3766], ["Si", 0.3333, 0.1667, 0.3766], ["Si", 0.5, 0.5, 0.3766], ["Si", 0.6667, 0.8333, 0.3766], ["Si", 0.5, 1.0, 0.3766], ["Si", 0.6667, 0.3333, 0.3766], ["Si", 0.8333, 0.6667, 0.3766], ["Si", 0.8333, 0.1667, 0.3766], ["C", 0.1667, 0.6667, 0.3629], ["C", 0.3333, 0.0, 0.3629], ["C", 0.1667, 0.1667, 0.3629], ["C", 0.3333, 0.5, 0.3629], ["C", 0.5, 0.8333, 0.3629], ["C", 0.5, 0.3333, 0.3629], ["C", 0.6667, 0.6667, 0.3629], ["C", 0.8333, 0.0, 0.3629], ["C", 0.6667, 0.1667, 0.3629], ["C", 0.8333, 0.5, 0.3629], ["C", 0.0, 0.8333, 0.3629], ["C", 0.0, 0.3333, 0.3629], ["H", 0.1667, 0.6667, 0.3397], ["H", 0.3333, 0.0, 0.3397], ["H", 0.1667, 0.1667, 0.3397], ["H", 0.3333, 0.5, 0.3397], ["H", 0.5, 0.8333, 0.3397], ["H", 0.5, 0.3333, 0.3397], ["H", 0.6667, 0.6667, 0.3397], ["H", 0.8333, 0.0, 0.3397], ["H", 0.6667, 0.1667, 0.3397], ["H", 0.8333, 0.5, 0.3397], ["H", 0.0, 0.8333, 0.3397], ["H", 0.0, 0.3333, 0.3397], ["Si", 0.0043, 0.5036, 0.9996], ["Si", 0.1662, 0.8356, 0.0001], ["Si", 0.0, 0.9991, 0.0005], ["Si", 0.1693, 0.3352, 0.9995], ["Si", 0.3359, 0.6655, 0.9995], ["Si", 0.333, 0.1679, 0.9997], ["Si", 0.497, 0.4971, 0.0004], ["Si", 0.6702, 0.8348, 0.0014], ["Si", 0.5037, 0.0015, 0.9994], ["Si", 0.6686, 0.3382, 0.9981], ["Si", 0.8367, 0.6678, 0.0015], ["Si", 0.8316, 0.1636, 0.9981], ["C", 0.1705, 0.6697, 0.0133], ["C", 0.3351, 0.0017, 0.0126], ["C", 0.1669, 0.1673, 0.0133], ["C", 0.3335, 0.4997, 0.0143], ["C", 0.5015, 0.8334, 0.0133], ["C", 0.5002, 0.3326, 0.0133], ["C", 0.6664, 0.6648, 0.0134], ["C", 0.8352, 0.0014, 0.0141], ["C", 0.6691, 0.1705, 0.0126], ["C", 0.836, 0.5004, 0.0134], ["C", 0.0008, 0.8345, 0.0149], ["C", 0.0001, 0.333, 0.0119], ["Si", 0.1674, 0.6673, 0.0545], ["Si", 0.3338, 0.0005, 0.0543], ["Si", 0.1668, 0.1669, 0.0546], ["Si", 0.3332, 0.4998, 0.0549], ["Si", 0.5, 0.8333, 0.0546], ["Si", 0.4999, 0.3328, 0.0545], ["Si", 0.6664, 0.6662, 0.0548], ["Si", 0.8338, 0.0006, 0.0549], ["Si", 0.6674, 0.1678, 0.054], ["Si", 0.8337, 0.4995, 0.0546], ["Si", 0.0001, 0.8336, 0.0552], ["Si", 0.9997, 0.333, 0.054], ["C", 0.1667, 0.5, 0.0683], ["C", 0.3333, 0.8333, 0.0683], ["C", 0.1667, 1.0, 0.0683], ["C", 0.3333, 0.3333, 0.0683], ["C", 0.5, 0.6667, 0.0683], ["C", 0.5, 0.1667, 0.0683], ["C", 0.6667, 0.5, 0.0683], ["C", 0.8333, 0.8333, 0.0683], ["C", 0.6667, 1.0, 0.0683], ["C", 0.8333, 0.3333, 0.0683], ["C", 0.0, 0.6667, 0.0683], ["C", 0.0, 0.1667, 0.0683], ["Si", 0.1667, 0.5, 0.1094], ["Si", 0.3333, 0.8333, 0.1094], ["Si", 0.1667, 1.0, 0.1094], ["Si", 0.3333, 0.3333, 0.1094], ["Si", 0.5, 0.6667, 0.1094], ["Si", 0.5, 0.1667, 0.1094], ["Si", 0.6667, 0.5, 0.1094], ["Si", 0.8333, 0.8333, 0.1094], ["Si", 0.6667, 1.0, 0.1094], ["Si", 0.8333, 0.3333, 0.1094], ["Si", 0.0, 0.6667, 0.1094], ["Si", 0.0, 0.1667, 0.1094], ["C", 0.1667, 0.6667, 0.1231], ["C", 0.3333, 0.0, 0.1231], ["C", 0.1667, 0.1667, 0.1231], ["C", 0.3333, 0.5, 0.1231], ["C", 0.5, 0.8333, 0.1231], ["C", 0.5, 0.3333, 0.1231], ["C", 0.6667, 0.6667, 0.1231], ["C", 0.8333, 0.0, 0.1231], ["C", 0.6667, 0.1667, 0.1231], ["C", 0.8333, 0.5, 0.1231], ["C", 0.0, 0.8333, 0.1231], ["C", 0.0, 0.3333, 0.1231], ["Si", 0.1667, 0.6667, 0.1641], ["Si", 0.3333, 0.0, 0.1641], ["Si", 0.1667, 0.1667, 0.1641], ["Si", 0.3333, 0.5, 0.1641], ["Si", 0.5, 0.8333, 0.1641], ["Si", 0.5, 0.3333, 0.1641], ["Si", 0.6667, 0.6667, 0.1641], ["Si", 0.8333, 0.0, 0.1641], ["Si", 0.6667, 0.1667, 0.1641], ["Si", 0.8333, 0.5, 0.1641], ["Si", 0.0, 0.8333, 0.1641], ["Si", 0.0, 0.3333, 0.1641], ["C", 1.0, 0.5, 0.1777], ["C", 0.1667, 0.8333, 0.1777], ["C", 0.0, 0.0, 0.1777], ["C", 0.1667, 0.3333, 0.1777], ["C", 0.3333, 0.6667, 0.1777], ["C", 0.3333, 0.1667, 0.1777], ["C", 0.5, 0.5, 0.1777], ["C", 0.6667, 0.8333, 0.1777], ["C", 0.5, 1.0, 0.1777], ["C", 0.6667, 0.3333, 0.1777], ["C", 0.8333, 0.6667, 0.1777], ["C", 0.8333, 0.1667, 0.1777], ["Si", 1.0, 0.5, 0.2188], ["Si", 0.1667, 0.8333, 0.2188], ["Si", 0.0, 0.0, 0.2188], ["Si", 0.1667, 0.3333, 0.2188], ["Si", 0.3333, 0.6667, 0.2188], ["Si", 0.3333, 0.1667, 0.2188], ["Si", 0.5, 0.5, 0.2188], ["Si", 0.6667, 0.8333, 0.2188], ["Si", 0.5, 1.0, 0.2188], ["Si", 0.6667, 0.3333, 0.2188], ["Si", 0.8333, 0.6667, 0.2188], ["Si", 0.8333, 0.1667, 0.2188], ["C", 0.1667, 0.6667, 0.2325], ["C", 0.3333, 0.0, 0.2325], ["C", 0.1667, 0.1667, 0.2325], ["C", 0.3333, 0.5, 0.2325], ["C", 0.5, 0.8333, 0.2325], ["C", 0.5, 0.3333, 0.2325], ["C", 0.6667, 0.6667, 0.2325], ["C", 0.8333, 0.0, 0.2325], ["C", 0.6667, 0.1667, 0.2325], ["C", 0.8333, 0.5, 0.2325], ["C", 0.0, 0.8333, 0.2325], ["C", 0.0, 0.3333, 0.2325], ["H", 0.1667, 0.6667, 0.2558], ["H", 0.3333, 0.0, 0.2558], ["H", 0.1667, 0.1667, 0.2558], ["H", 0.3333, 0.5, 0.2558], ["H", 0.5, 0.8333, 0.2558], ["H", 0.5, 0.3333, 0.2558], ["H", 0.6667, 0.6667, 0.2558], ["H", 0.8333, 0.0, 0.2558], ["H", 0.6667, 0.1667, 0.2558], ["H", 0.8333, 0.5, 0.2558], ["H", 0.0, 0.8333, 0.2558], ["H", 0.0, 0.3333, 0.2558], ["O", 0.1248, 0.6753, 0.6749], ["O", 0.8704, 0.877, 0.7248], ["O", 0.1621, 0.4998, 0.7309], ["Al", 0.8521, 0.0298, 0.7123], ["O", 0.8274, 0.9745, 0.9184], ["Al", 0.9224, 0.7211, 0.8926], ["O", 0.2734, 0.6867, 0.8318], ["O", 0.4022, 0.8819, 0.8751], ["Zn", 0.6216, 0.4454, 0.6588], ["O", 0.1636, 0.1822, 0.7948], ["Al", 0.3196, 0.6389, 0.7137], ["O", 0.321, 0.1689, 0.9631], ["O", 0.683, 0.983, 0.8604], ["O", 0.7132, 0.7055, 0.8194], ["O", 0.4947, 0.6503, 0.8583], ["O", 0.8208, 0.1396, 0.9628], ["O", 0.668, 0.1211, 0.6799], ["Al", 0.8287, 0.8324, 0.9418], ["O", 0.3035, 0.554, 0.6792], ["Al", 0.8667, 0.8731, 0.6495], ["Al", 0.0174, 0.8879, 0.7444], ["Zn", 0.9906, 0.2033, 0.7932], ["Al", 0.658, 0.6394, 0.8532], ["Al", 0.6647, 0.7659, 0.73], ["O", 0.5137, 0.9927, 0.6309], ["O", 0.5557, 0.1939, 0.8697], ["O", 0.8027, 0.7708, 0.8752], ["Zn", 0.4991, 0.1467, 0.9373], ["Al", 0.4935, 0.3144, 0.8804], ["Al", 0.1803, 0.5411, 0.7682], ["O", 0.0028, 0.0225, 0.6292], ["Zn", 0.3397, 0.4875, 0.8793], ["O", 0.495, 0.4253, 0.7576], ["O", 0.845, 0.6923, 0.6285], ["O", 0.9751, 0.1873, 0.7287], ["Al", 0.6548, 0.9835, 0.94], ["O", 0.9979, 0.9889, 0.9646], ["O", 0.1803, 0.3432, 0.9636], ["O", 0.8281, 0.5259, 0.6772], ["O", 0.1943, 0.0277, 0.7521], ["O", 0.1656, 0.677, 0.922], ["Al", 0.6741, 0.9962, 0.6537], ["O", 0.1449, 0.3441, 0.6303], ["O", 0.5071, 0.3515, 0.9185], ["O", 0.3318, 0.1626, 0.6348], ["O", 0.6588, 0.7424, 0.768], ["O", 0.6774, 0.3418, 0.6324], ["Al", 0.0086, 0.1917, 0.653], ["Al", 0.1425, 0.1745, 0.8815], ["O", 0.7043, 0.8562, 0.6292], ["O", 0.5462, 0.8214, 0.6711], ["Al", 0.7909, 0.8419, 0.795], ["O", 0.0663, 0.4126, 0.7951], ["O", 0.5086, 0.5431, 0.6338], ["Al", 0.002, 0.3573, 0.8793], ["O", 0.3385, 0.6477, 0.964], ["O", 0.5181, 0.0043, 0.9644], ["O", 0.8135, 0.0199, 0.8026], ["Al", 0.6829, 0.0472, 0.8222], ["O", 0.0138, 0.3513, 0.676], ["O", 0.1419, 0.2013, 0.6783], ["Al", 0.2069, 0.504, 0.8221], ["Al", 0.1511, 0.0132, 0.7899], ["O", 0.8803, 0.4001, 0.8654], ["Al", 0.1434, 0.5249, 0.6569], ["O", 0.6648, 0.3568, 0.9627], ["O", 0.147, 0.8392, 0.9648], ["O", 0.5286, 0.8236, 0.921], ["O", 0.3131, 0.6534, 0.6299], ["O", 0.0237, 0.5256, 0.964], ["O", 0.2712, 0.0045, 0.685], ["Al", 0.451, 0.7872, 0.8494], ["O", 0.0253, 0.7523, 0.7234], ["O", 0.7077, 0.2181, 0.8207], ["Zn", 0.3361, 0.9719, 0.6478], ["Al", 0.4765, 0.4509, 0.7188], ["Al", 0.6812, 0.5019, 0.9375], ["Al", 0.2972, 0.1848, 0.6745], ["Al", 0.2513, 0.8301, 0.8995], ["O", 0.3388, 0.8131, 0.7138], ["O", 0.6804, 0.8389, 0.9656], ["O", 0.9702, 0.1751, 0.8785], ["O", 0.6676, 0.6606, 0.9279], ["O", 0.9438, 0.8014, 0.6735], ["O", 0.4642, 0.6288, 0.731], ["Zn", 0.9826, 0.19, 0.9344], ["Al", 0.0096, 0.6699, 0.9434], ["O", 0.8511, 0.0127, 0.6727], ["O", 0.164, 0.4257, 0.8564], ["O", 0.2828, 0.34, 0.723], ["O", 0.3453, 0.5043, 0.921], ["O", 0.2323, 0.7209, 0.7737], ["Zn", 0.5317, 0.9607, 0.704], ["Al", 0.1806, 0.5283, 0.9389], ["O", 0.2321, 0.9375, 0.8121], ["O", 0.6446, 0.1129, 0.9162], ["O", 0.1476, 0.8275, 0.6295], ["O", 0.324, 0.2916, 0.8705], ["Al", 0.1192, 0.3211, 0.7085], ["O", 0.993, 0.8408, 0.9233], ["Al", 0.7151, 0.3289, 0.8493], ["O", 0.8451, 0.6705, 0.9656], ["Al", 0.3091, 0.8217, 0.8046], ["O", 0.672, 0.9334, 0.7245], ["O", 0.0556, 0.3834, 0.916], ["O", 0.1729, 0.1725, 0.9203], ["Al", 0.448, 0.6553, 0.6537], ["O", 0.0066, 0.5248, 0.6307], ["O", 0.4652, 0.345, 0.6861], ["Al", 0.9845, 0.6742, 0.6513], ["Al", 0.8562, 0.6737, 0.7017], ["Zn", 0.1315, 0.9101, 0.8479], ["O", 0.4845, 0.4866, 0.9646], ["Zn", 0.8047, 0.3234, 0.6715], ["Al", 0.1597, 0.0019, 0.9399], ["O", 0.8538, 0.5681, 0.9168], ["O", 0.5, 0.9025, 0.8161], ["O", 0.0417, 0.0071, 0.8638], ["O", 0.3336, 0.538, 0.7898], ["Al", 0.1878, 0.8222, 0.7007], ["Al", 0.5035, 0.6672, 0.938], ["Al", 0.3321, 0.337, 0.9407], ["Zn", 0.2801, 0.2557, 0.7595], ["O", 0.8356, 0.1579, 0.6309], ["Al", 0.573, 0.0421, 0.883], ["O", 0.6345, 0.4577, 0.8582], ["Al", 0.8514, 0.9732, 0.8791], ["Al", 0.4917, 0.5781, 0.771], ["O", 0.6714, 0.6146, 0.711], ["O", 0.2976, 0.9972, 0.9169], ["O", 0.0924, 0.7696, 0.876], ["O", 0.9646, 0.8785, 0.782]]}, "structure_after_r2scan": {"lattice_angstrom": [[9.228, 5.328, 0.0], [-9.228, 5.328, 0.0], [0.0, 0.0, 46.024]], "sites_fractional": [["Si", 0.9981, 0.5019, 0.5946], ["Si", 0.161, 0.8316, 0.5945], ["Si", 0.0021, 0.0056, 0.5938], ["Si", 0.1631, 0.3366, 0.5956], ["Si", 0.3278, 0.665, 0.5944], ["Si", 0.3326, 0.1679, 0.5989], ["Si", 0.4999, 0.5074, 0.5975], ["Si", 0.6736, 0.8368, 0.5937], ["Si", 0.503, 0.9988, 0.5955], ["Si", 0.6673, 0.3339, 0.5973], ["Si", 0.833, 0.6696, 0.5931], ["Si", 0.8327, 0.1666, 0.5951], ["C", 0.1647, 0.6675, 0.5808], ["C", 0.3337, 0.0011, 0.5836], ["C", 0.1701, 0.1717, 0.5827], ["C", 0.3323, 0.5004, 0.5822], ["C", 0.5006, 0.8314, 0.5822], ["C", 0.4992, 0.3365, 0.5849], ["C", 0.6653, 0.667, 0.5813], ["C", 0.8354, 0.0038, 0.5802], ["C", 0.6664, 0.1675, 0.5823], ["C", 0.8316, 0.5006, 0.5817], ["C", 0.9995, 0.8372, 0.5804], ["C", 0.9971, 0.3347, 0.5816], ["Si", 0.1662, 0.6666, 0.5403], ["Si", 0.3335, 0.0006, 0.5414], ["Si", 0.168, 0.1679, 0.5412], ["Si", 0.3334, 0.4996, 0.541], ["Si", 0.5001, 0.8327, 0.5408], ["Si", 0.4995, 0.334, 0.5421], ["Si", 0.6658, 0.6662, 0.5404], ["Si", 0.8337, 0.0008, 0.54], ["Si", 0.6668, 0.1671, 0.5411], ["Si", 0.8328, 0.4995, 0.5407], ["Si", 0.0, 0.8342, 0.5401], ["Si", 0.9991, 0.3334, 0.5407], ["C", 0.1667, 0.5, 0.5272], ["C", 0.3333, 0.8333, 0.5272], ["C", 0.1667, 1.0, 0.5272], ["C", 0.3333, 0.3333, 0.5272], ["C", 0.5, 0.6667, 0.5272], ["C", 0.5, 0.1667, 0.5272], ["C", 0.6667, 0.5, 0.5272], ["C", 0.8333, 0.8333, 0.5272], ["C", 0.6667, 1.0, 0.5272], ["C", 0.8333, 0.3333, 0.5272], ["C", 0.0, 0.6667, 0.5272], ["C", 0.0, 0.1667, 0.5272], ["Si", 0.1667, 0.5, 0.486], ["Si", 0.3333, 0.8333, 0.486], ["Si", 0.1667, 1.0, 0.486], ["Si", 0.3333, 0.3333, 0.486], ["Si", 0.5, 0.6667, 0.486], ["Si", 0.5, 0.1667, 0.486], ["Si", 0.6667, 0.5, 0.486], ["Si", 0.8333, 0.8333, 0.486], ["Si", 0.6667, 1.0, 0.486], ["Si", 0.8333, 0.3333, 0.486], ["Si", 0.0, 0.6667, 0.486], ["Si", 0.0, 0.1667, 0.486], ["C", 0.1667, 0.6667, 0.4723], ["C", 0.3333, 0.0, 0.4723], ["C", 0.1667, 0.1667, 0.4723], ["C", 0.3333, 0.5, 0.4723], ["C", 0.5, 0.8333, 0.4723], ["C", 0.5, 0.3333, 0.4723], ["C", 0.6667, 0.6667, 0.4723], ["C", 0.8333, 0.0, 0.4723], ["C", 0.6667, 0.1667, 0.4723], ["C", 0.8333, 0.5, 0.4723], ["C", 0.0, 0.8333, 0.4723], ["C", 0.0, 0.3333, 0.4723], ["Si", 0.1667, 0.6667, 0.4313], ["Si", 0.3333, 0.0, 0.4313], ["Si", 0.1667, 0.1667, 0.4313], ["Si", 0.3333, 0.5, 0.4313], ["Si", 0.5, 0.8333, 0.4313], ["Si", 0.5, 0.3333, 0.4313], ["Si", 0.6667, 0.6667, 0.4313], ["Si", 0.8333, 0.0, 0.4313], ["Si", 0.6667, 0.1667, 0.4313], ["Si", 0.8333, 0.5, 0.4313], ["Si", 0.0, 0.8333, 0.4313], ["Si", 0.0, 0.3333, 0.4313], ["C", 1.0, 0.5, 0.4178], ["C", 0.1667, 0.8333, 0.4178], ["C", 0.0, 0.0, 0.4178], ["C", 0.1667, 0.3333, 0.4178], ["C", 0.3333, 0.6667, 0.4178], ["C", 0.3333, 0.1667, 0.4178], ["C", 0.5, 0.5, 0.4178], ["C", 0.6667, 0.8333, 0.4178], ["C", 0.5, 1.0, 0.4178], ["C", 0.6667, 0.3333, 0.4178], ["C", 0.8333, 0.6667, 0.4178], ["C", 0.8333, 0.1667, 0.4178], ["Si", 1.0, 0.5, 0.3766], ["Si", 0.1667, 0.8333, 0.3766], ["Si", 0.0, 0.0, 0.3766], ["Si", 0.1667, 0.3333, 0.3766], ["Si", 0.3333, 0.6667, 0.3766], ["Si", 0.3333, 0.1667, 0.3766], ["Si", 0.5, 0.5, 0.3766], ["Si", 0.6667, 0.8333, 0.3766], ["Si", 0.5, 1.0, 0.3766], ["Si", 0.6667, 0.3333, 0.3766], ["Si", 0.8333, 0.6667, 0.3766], ["Si", 0.8333, 0.1667, 0.3766], ["C", 0.1667, 0.6667, 0.3629], ["C", 0.3333, 0.0, 0.3629], ["C", 0.1667, 0.1667, 0.3629], ["C", 0.3333, 0.5, 0.3629], ["C", 0.5, 0.8333, 0.3629], ["C", 0.5, 0.3333, 0.3629], ["C", 0.6667, 0.6667, 0.3629], ["C", 0.8333, 0.0, 0.3629], ["C", 0.6667, 0.1667, 0.3629], ["C", 0.8333, 0.5, 0.3629], ["C", 0.0, 0.8333, 0.3629], ["C", 0.0, 0.3333, 0.3629], ["H", 0.1667, 0.6667, 0.3397], ["H", 0.3333, 0.0, 0.3397], ["H", 0.1667, 0.1667, 0.3397], ["H", 0.3333, 0.5, 0.3397], ["H", 0.5, 0.8333, 0.3397], ["H", 0.5, 0.3333, 0.3397], ["H", 0.6667, 0.6667, 0.3397], ["H", 0.8333, 0.0, 0.3397], ["H", 0.6667, 0.1667, 0.3397], ["H", 0.8333, 0.5, 0.3397], ["H", 0.0, 0.8333, 0.3397], ["H", 0.0, 0.3333, 0.3397], ["Si", 0.0023, 0.5001, 0.0], ["Si", 0.1644, 0.8321, 0.0004], ["Si", 0.9983, 0.9958, 0.0007], ["Si", 0.1674, 0.3322, 0.9999], ["Si", 0.3341, 0.6621, 0.9996], ["Si", 0.331, 0.1643, 0.9999], ["Si", 0.495, 0.4936, 0.0006], ["Si", 0.6682, 0.8313, 0.0017], ["Si", 0.5021, 0.9981, 0.9996], ["Si", 0.6668, 0.3349, 0.9985], ["Si", 0.8351, 0.6652, 0.0018], ["Si", 0.8299, 0.1601, 0.9984], ["C", 0.169, 0.6668, 0.0134], ["C", 0.3337, 0.9987, 0.0126], ["C", 0.1652, 0.1645, 0.0134], ["C", 0.3319, 0.497, 0.0145], ["C", 0.4999, 0.8304, 0.0134], ["C", 0.4985, 0.3296, 0.0135], ["C", 0.6647, 0.6617, 0.0136], ["C", 0.8337, 0.9982, 0.0143], ["C", 0.6675, 0.1676, 0.0126], ["C", 0.8344, 0.4979, 0.0135], ["C", 0.9996, 0.8319, 0.0151], ["C", 0.9984, 0.33, 0.0121], ["Si", 0.1674, 0.6669, 0.0545], ["Si", 0.3335, 0.9999, 0.0542], ["Si", 0.1664, 0.1664, 0.0546], ["Si", 0.3329, 0.4994, 0.0549], ["Si", 0.4996, 0.8326, 0.0545], ["Si", 0.4995, 0.3322, 0.0545], ["Si", 0.666, 0.6655, 0.0548], ["Si", 0.8336, 0.0, 0.0549], ["Si", 0.6671, 0.1674, 0.054], ["Si", 0.8335, 0.4991, 0.0546], ["Si", 0.9999, 0.8331, 0.0553], ["Si", 0.9993, 0.3324, 0.054], ["C", 0.1667, 0.5, 0.0683], ["C", 0.3333, 0.8333, 0.0683], ["C", 0.1667, 1.0, 0.0683], ["C", 0.3333, 0.3333, 0.0683], ["C", 0.5, 0.6667, 0.0683], ["C", 0.5, 0.1667, 0.0683], ["C", 0.6667, 0.5, 0.0683], ["C", 0.8333, 0.8333, 0.0683], ["C", 0.6667, 1.0, 0.0683], ["C", 0.8333, 0.3333, 0.0683], ["C", 0.0, 0.6667, 0.0683], ["C", 0.0, 0.1667, 0.0683], ["Si", 0.1667, 0.5, 0.1094], ["Si", 0.3333, 0.8333, 0.1094], ["Si", 0.1667, 1.0, 0.1094], ["Si", 0.3333, 0.3333, 0.1094], ["Si", 0.5, 0.6667, 0.1094], ["Si", 0.5, 0.1667, 0.1094], ["Si", 0.6667, 0.5, 0.1094], ["Si", 0.8333, 0.8333, 0.1094], ["Si", 0.6667, 1.0, 0.1094], ["Si", 0.8333, 0.3333, 0.1094], ["Si", 0.0, 0.6667, 0.1094], ["Si", 0.0, 0.1667, 0.1094], ["C", 0.1667, 0.6667, 0.1231], ["C", 0.3333, 0.0, 0.1231], ["C", 0.1667, 0.1667, 0.1231], ["C", 0.3333, 0.5, 0.1231], ["C", 0.5, 0.8333, 0.1231], ["C", 0.5, 0.3333, 0.1231], ["C", 0.6667, 0.6667, 0.1231], ["C", 0.8333, 0.0, 0.1231], ["C", 0.6667, 0.1667, 0.1231], ["C", 0.8333, 0.5, 0.1231], ["C", 0.0, 0.8333, 0.1231], ["C", 0.0, 0.3333, 0.1231], ["Si", 0.1667, 0.6667, 0.1641], ["Si", 0.3333, 0.0, 0.1641], ["Si", 0.1667, 0.1667, 0.1641], ["Si", 0.3333, 0.5, 0.1641], ["Si", 0.5, 0.8333, 0.1641], ["Si", 0.5, 0.3333, 0.1641], ["Si", 0.6667, 0.6667, 0.1641], ["Si", 0.8333, 0.0, 0.1641], ["Si", 0.6667, 0.1667, 0.1641], ["Si", 0.8333, 0.5, 0.1641], ["Si", 0.0, 0.8333, 0.1641], ["Si", 0.0, 0.3333, 0.1641], ["C", 1.0, 0.5, 0.1777], ["C", 0.1667, 0.8333, 0.1777], ["C", 0.0, 0.0, 0.1777], ["C", 0.1667, 0.3333, 0.1777], ["C", 0.3333, 0.6667, 0.1777], ["C", 0.3333, 0.1667, 0.1777], ["C", 0.5, 0.5, 0.1777], ["C", 0.6667, 0.8333, 0.1777], ["C", 0.5, 1.0, 0.1777], ["C", 0.6667, 0.3333, 0.1777], ["C", 0.8333, 0.6667, 0.1777], ["C", 0.8333, 0.1667, 0.1777], ["Si", 1.0, 0.5, 0.2188], ["Si", 0.1667, 0.8333, 0.2188], ["Si", 0.0, 0.0, 0.2188], ["Si", 0.1667, 0.3333, 0.2188], ["Si", 0.3333, 0.6667, 0.2188], ["Si", 0.3333, 0.1667, 0.2188], ["Si", 0.5, 0.5, 0.2188], ["Si", 0.6667, 0.8333, 0.2188], ["Si", 0.5, 1.0, 0.2188], ["Si", 0.6667, 0.3333, 0.2188], ["Si", 0.8333, 0.6667, 0.2188], ["Si", 0.8333, 0.1667, 0.2188], ["C", 0.1667, 0.6667, 0.2325], ["C", 0.3333, 0.0, 0.2325], ["C", 0.1667, 0.1667, 0.2325], ["C", 0.3333, 0.5, 0.2325], ["C", 0.5, 0.8333, 0.2325], ["C", 0.5, 0.3333, 0.2325], ["C", 0.6667, 0.6667, 0.2325], ["C", 0.8333, 0.0, 0.2325], ["C", 0.6667, 0.1667, 0.2325], ["C", 0.8333, 0.5, 0.2325], ["C", 0.0, 0.8333, 0.2325], ["C", 0.0, 0.3333, 0.2325], ["H", 0.1667, 0.6667, 0.2558], ["H", 0.3333, 0.0, 0.2558], ["H", 0.1667, 0.1667, 0.2558], ["H", 0.3333, 0.5, 0.2558], ["H", 0.5, 0.8333, 0.2558], ["H", 0.5, 0.3333, 0.2558], ["H", 0.6667, 0.6667, 0.2558], ["H", 0.8333, 0.0, 0.2558], ["H", 0.6667, 0.1667, 0.2558], ["H", 0.8333, 0.5, 0.2558], ["H", 0.0, 0.8333, 0.2558], ["H", 0.0, 0.3333, 0.2558], ["O", 0.1182, 0.6618, 0.6748], ["O", 0.8608, 0.8591, 0.7251], ["O", 0.1541, 0.4802, 0.7312], ["Al", 0.8431, 0.0129, 0.7126], ["O", 0.8221, 0.9618, 0.9191], ["Al", 0.9186, 0.7105, 0.8931], ["O", 0.2657, 0.666, 0.8327], ["O", 0.3955, 0.8651, 0.8755], ["Zn", 0.6139, 0.4338, 0.6586], ["O", 0.1567, 0.1607, 0.7948], ["Al", 0.3102, 0.6215, 0.7142], ["O", 0.317, 0.163, 0.9634], ["O", 0.6754, 0.9639, 0.861], ["O", 0.7123, 0.6883, 0.8202], ["O", 0.4896, 0.6332, 0.8586], ["O", 0.8182, 0.1328, 0.9632], ["O", 0.6624, 0.1079, 0.6805], ["Al", 0.8254, 0.8216, 0.9425], ["O", 0.2972, 0.5414, 0.6793], ["Al", 0.863, 0.8639, 0.6495], ["Al", 0.0092, 0.8704, 0.7441], ["Zn", 0.9844, 0.1816, 0.7941], ["Al", 0.6532, 0.6225, 0.8538], ["Al", 0.6554, 0.7482, 0.7306], ["O", 0.5118, 0.9871, 0.6311], ["O", 0.5486, 0.1755, 0.8705], ["O", 0.7965, 0.7564, 0.8758], ["Zn", 0.5001, 0.1402, 0.9374], ["Al", 0.4865, 0.2965, 0.8808], ["Al", 0.1699, 0.5179, 0.7688], ["O", 0.999, 0.0157, 0.6296], ["Zn", 0.3348, 0.4711, 0.8797], ["O", 0.4854, 0.4056, 0.7577], ["O", 0.8422, 0.6856, 0.6285], ["O", 0.9689, 0.1685, 0.729], ["Al", 0.6536, 0.974, 0.9406], ["O", 0.9955, 0.9829, 0.9648], ["O", 0.1773, 0.3389, 0.9639], ["O", 0.8208, 0.5135, 0.6767], ["O", 0.1871, 0.008, 0.7519], ["O", 0.1618, 0.6679, 0.9226], ["Al", 0.6697, 0.9861, 0.6538], ["O", 0.1406, 0.3398, 0.6308], ["O", 0.502, 0.3399, 0.9187], ["O", 0.3283, 0.1539, 0.635], ["O", 0.6496, 0.7217, 0.7686], ["O", 0.6738, 0.3327, 0.6326], ["Al", 0.0037, 0.182, 0.653], ["Al", 0.1349, 0.1612, 0.8817], ["O", 0.7019, 0.8505, 0.6293], ["O", 0.5413, 0.8102, 0.6712], ["Al", 0.7839, 0.8215, 0.7953], ["O", 0.0576, 0.3899, 0.7959], ["O", 0.5051, 0.5354, 0.634], ["Al", 0.9945, 0.3423, 0.8801], ["O", 0.3357, 0.6409, 0.9641], ["O", 0.5163, 0.9984, 0.9645], ["O", 0.806, 0.9993, 0.8032], ["Al", 0.6749, 0.0269, 0.8226], ["O", 0.0074, 0.3379, 0.6765], ["O", 0.1368, 0.1893, 0.678], ["Al", 0.1988, 0.4833, 0.8227], ["Al", 0.1438, 0.9915, 0.7896], ["O", 0.8731, 0.3842, 0.8659], ["Al", 0.1368, 0.5096, 0.6565], ["O", 0.6623, 0.3519, 0.9631], ["O", 0.1446, 0.8338, 0.965], ["O", 0.5247, 0.8154, 0.9212], ["O", 0.3098, 0.6465, 0.6302], ["O", 0.0203, 0.5195, 0.9644], ["O", 0.2649, 0.9905, 0.685], ["Al", 0.444, 0.7688, 0.85], ["O", 0.017, 0.7354, 0.7231], ["O", 0.7002, 0.1979, 0.8216], ["Zn", 0.3325, 0.9613, 0.6477], ["Al", 0.469, 0.4334, 0.719], ["Al", 0.6759, 0.4915, 0.9373], ["Al", 0.2913, 0.1714, 0.6744], ["Al", 0.2466, 0.8196, 0.8999], ["O", 0.3301, 0.7962, 0.7143], ["O", 0.6775, 0.8324, 0.9659], ["O", 0.9616, 0.1598, 0.8795], ["O", 0.6625, 0.6506, 0.9285], ["O", 0.937, 0.7897, 0.6738], ["O", 0.4547, 0.611, 0.7315], ["Zn", 0.9782, 0.1781, 0.935], ["Al", 0.0073, 0.6635, 0.9439], ["O", 0.8456, 0.0014, 0.673], ["O", 0.1569, 0.4051, 0.8571], ["O", 0.275, 0.3217, 0.7232], ["O", 0.3405, 0.4943, 0.9211], ["O", 0.2212, 0.6966, 0.7748], ["Zn", 0.5242, 0.9434, 0.7039], ["Al", 0.1752, 0.5177, 0.9395], ["O", 0.2233, 0.9164, 0.8123], ["O", 0.644, 0.1023, 0.9164], ["O", 0.143, 0.8195, 0.6298], ["O", 0.3177, 0.2741, 0.8707], ["Al", 0.1113, 0.3037, 0.7088], ["O", 0.9904, 0.8319, 0.9234], ["Al", 0.7073, 0.3098, 0.85], ["O", 0.8442, 0.6689, 0.966], ["Al", 0.3001, 0.7997, 0.8053], ["O", 0.6635, 0.916, 0.7251], ["O", 0.0502, 0.3726, 0.9166], ["O", 0.1675, 0.1634, 0.9205], ["Al", 0.4417, 0.6442, 0.654], ["O", 0.0016, 0.5154, 0.6307], ["O", 0.4594, 0.33, 0.6863], ["Al", 0.9794, 0.6633, 0.6512], ["Al", 0.8477, 0.6585, 0.7015], ["Zn", 0.1257, 0.8978, 0.8481], ["O", 0.4799, 0.4801, 0.9648], ["Zn", 0.7954, 0.3092, 0.6702], ["Al", 0.1568, 0.9942, 0.9402], ["O", 0.8501, 0.5591, 0.9175], ["O", 0.4918, 0.8821, 0.8167], ["O", 0.0345, 0.9933, 0.8641], ["O", 0.3247, 0.5161, 0.7906], ["Al", 0.181, 0.8071, 0.7007], ["Al", 0.498, 0.6575, 0.9381], ["Al", 0.3268, 0.328, 0.9413], ["Zn", 0.2735, 0.2359, 0.7594], ["O", 0.8324, 0.1516, 0.6313], ["Al", 0.5664, 0.0226, 0.884], ["O", 0.6277, 0.4398, 0.8587], ["Al", 0.8434, 0.9582, 0.8797], ["Al", 0.482, 0.5576, 0.7713], ["O", 0.663, 0.5979, 0.7115], ["O", 0.294, 0.9876, 0.917], ["O", 0.0874, 0.7579, 0.8763], ["O", 0.9568, 0.8587, 0.7817]]}, "definitions": "The barrier for holes is the channel's valence edge less the insulator's, and that for electrons is the insulator's conduction edge less the channel's. By our own rule, the glass's valence edge passes over one filled level for every 20 anions, which in oxides usually puts it 0.2 to 0.7 eV under the highest, and with nitrogen can put it further. Its conduction edge passes over up to as many empty levels that are spread over fewer than ten atoms.", "run_times": ["r²SCAN and HSE06 on the channel's crystal (8 atoms): 8 s on 16 vCPUs (Intel Xeon).", "melt, quench and vibrations of the glass with PET-MAD, 6 runs (132 atoms): 2,350 to 3,470 s each on 4 vCPUs (AMD EPYC).", "r²SCAN relaxation of the glass in the DFT code, 6 runs (132 atoms): 108 to 522 s each on 16 vCPUs (AMD EPYC, Intel Xeon).", "levels of the glass in the DFT code, once with HSE06 and twice with dielectric-dependent PBE0, 6 runs (132 atoms): 245 to 534 s each on 16 vCPUs (AMD EPYC, Intel Xeon).", "melt and quench of the insulator on the channel with PET-MAD, 10 runs (300 atoms): 749 to 1,697 s each on 16 vCPUs (AMD EPYC, Intel Xeon).", "r²SCAN relaxation of the stack in the DFT code, 10 runs (396 atoms): 155 to 373 s each on 16 vCPUs (AMD EPYC, Intel Xeon)."]}